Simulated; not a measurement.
{"formula": "CuP10", "space_group": "P-1", "property": "point defect", "of": {"defect": "Cu vacancy", "site": ["Cu", "2i", 0.2294, 0.1176, 0.468]}, "method": {"name": "HSE06 supercell at one k-point, with the atoms held where r²SCAN+rVV10 left them after a search in PBEsol, and corrected for its size", "program": "VASP 6.6.1, with our DFT code for the band gap and the permittivities, and pydefect 0.10.1 for the correction"}, "notes": ["Charges from +3 to −1 were calculated, in a supercell of 88 atoms whose images lie 12.9 Å apart. There, at one mean-value k-point, away from Γ, VASP relaxed 16 defect structures with PBEsol, and then, with r²SCAN+rVV10, the best at each charge that the defect held. A relaxation stops, often at its first step in the second functional, once it is predicted to gain under 4 meV more in the first or 8 meV in the second, and that gain is counted. One that runs out of steps may have up to 50 meV left. The size correction (after Kumagai and Oba) uses a static permittivity of 7.8 to 12.4 by axis. Of two sites it is on the one that is lowest at a charge of +1, by 0.19 eV in PBEsol. Its other charges were started only there, and on another site its levels may differ.", "Only the nearest neighbours are listed, so longer bonds may be left out.", "The remaining notes are on the crystal's structure and ground state.", "The gap in r²SCAN+rVV10 is typically 20 to 30% too narrow, by our tests."], "caution": "Some of these results are doubtful; see the notes after them.", "values": {"host_band_gap_eV": 1.67, "stable_charges": [1, 0, -1], "further_charges_may_be_stable": true, "transition_levels": [{"charges": "+1/0", "above_valence_band_eV": 0.49, "below_conduction_band_eV": 1.19}, {"charges": "0/-1", "above_valence_band_eV": 0.61, "below_conduction_band_eV": 1.06}]}, "structure": {"cell": {"a": 7.114, "b": 11.495, "c": 11.83, "alpha": 68.08, "beta": 83.5, "gamma": 84.02}, "sites": [["Cu", "2i", 0.2294, 0.1176, 0.468], ["Cu", "2i", 0.2262, 0.823, 0.7524], ["P", "2i", 0.0542, 0.3203, 0.9201], ["P", "2i", 0.0547, 0.5482, 0.6916], ["P", "2i", 0.0619, 0.8305, 0.462], ["P", "2i", 0.0672, 0.1018, 0.2005], ["P", "2i", 0.1626, 0.8968, 0.2638], ["P", "2i", 0.1672, 0.6307, 0.5004], ["P", "2i", 0.1725, 0.1276, 0.0086], ["P", "2i", 0.1848, 0.355, 0.7338], ["P", "2i", 0.2258, 0.4393, 0.9776], ["P", "2i", 0.2491, 0.2044, 0.259], ["P", "2i", 0.2504, 0.9054, 0.5453], ["P", "2i", 0.239, 0.6117, 0.795], ["P", "2i", 0.4796, 0.4271, 0.2918], ["P", "2i", 0.4892, 0.6497, 0.0567], ["P", "2i", 0.4766, 0.9063, 0.2677], ["P", "2i", 0.4881, 0.1594, 0.5327], ["P", "2i", 0.4794, 0.6381, 0.5127], ["P", "2i", 0.4849, 0.1471, 0.0131], ["P", "2i", 0.4925, 0.8862, 0.7923], ["P", "2i", 0.5002, 0.6278, 0.2487]], "relaxed_in": "r²SCAN+rVV10", "starting_structure": "a calculated one from the Materials Project"}, "ground_state": {"method": "r²SCAN+rVV10", "program": "our DFT code", "energy_above_hull_meV_per_atom": 0, "magnetic_order": "none"}, "notes_on_the_results": {"notes": ["VASP then ran HSE06 on three of the defect's structures and on the perfect cell, with the atoms held. Those are the states that were stable in r²SCAN or might become so, and the hybrid hasn't tested any other charge. The valence-band top is the perfect cell's highest level, moved by r²SCAN's step from its k-point to the true top, and the gap of 1.7 eV is HSE06's by our DFT code.", "As the Fermi level rises through the gap, the defect's charge seems to go from +1 to 0, then −1. (+1/0) lies 0.49 eV above the valence-band top and 1.19 eV below the conduction-band bottom. (0/−1) lies 0.61 eV above the valence-band top and 1.06 eV below the conduction-band bottom.", "Counting from the valence-band top, the study from r²SCAN+rVV10's energies, in the same gap, has (+1/0) at 0.34 eV; (0/−1) at 0.68 eV. Not all of that study's levels are settled.", "At a charge of +1, one P atom nearby moves 1.0 Å towards the site, and then has 3 P at 2.25 to 2.43 Å. At a charge of 0, with one unpaired electron and 56% of the atoms' spin on two P, its 4 nearest P (at first 2.23 to 2.29 Å away) move by up to 0.2 Å inwards. At a charge of −1, its 4 nearest P (at first 2.23 to 2.29 Å away) move about 0.05 Å inwards.", "The study in r²SCAN has these doubts, which the hybrid hasn't tested. A separate search, for the crystal's doping limits, found this defect lower, with a formation energy at the valence-band top of 1.22 eV at a charge of −1, though perhaps on another site. So a stable charge or a level may be missing or wrong here.", "The charge 0 is stable by only 0.06 eV, which is within this method's error, so it may not be stable at all."], "on_the_method": {"known_error": "This sort of defect wasn't checked systematically, but donors' levels deeper than 0.1 eV were 0.3 eV from measured ones on average, and anion vacancies' 0.5 eV."}}, "run_times": {"this_property": ["Our DFT code, r²SCAN single point, 2 runs (44 atoms): 15 s (12 k-points) and 27 s (54 k-points) on 16 vCPUs (AMD EPYC).", "Our DFT code, r²SCAN single point with band energies, 3 runs (44 atoms, 12 k-points): from 28 s (bands at 45 k-points) to 51 s (bands at 84 k-points) on 16 vCPUs (AMD EPYC), summing to 1.9 min.", "Our DFT code, HSE06 single point with band energies (44 atoms, 8 k-points, bands at 5 k-points): 7.0 min on 32 vCPUs (AMD EPYC).", "Our DFT code, r²SCAN single point with band energies (44 atoms, 24 k-points, bands at 4 k-points): 15 s on 16 vCPUs (AMD EPYC).", "Our DFT code, r²SCAN DFPT Γ-point phonons, permittivity and Born charges with their ground state (44 atoms, 36 k-points, further k-points of its own for the field's response): 10 min on 16 vCPUs (AMD EPYC).", "pydefect, finite-size charge corrections, 17 runs: 2 to 3 s each on 4 vCPUs, summing to 43 s.", "Its runs, timed or not, include those on the perfect crystal, and the semilocal search for the defect's structures."]}}